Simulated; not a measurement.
{"formula": "V4AlC2Sb", "space_group": "P-6m2", "property": "orbital make-up of the electronic states", "method": {"name": "r²SCAN, with Löwdin's projections of the states", "program": "our DFT code", "known_error": "In our tests on 61 crystals, our DFT code and VASP agreed within 0.05 eV on a centre and 1 point on a share nine times in ten, but another choice of orbitals often changes a share by 10 to 60% of itself, and typically moves a centre by 0.1 eV, or by 0.3 for an early metal's d and 0.7 for a metal's p."}, "notes": ["Our DFT code projects the states on free atoms' orbitals, made orthogonal by Löwdin's method, and our own script averages over energy, so counts and shares are approximate.", "A shell's centre is the mean energy of the middle 80% of its filled states, over all its element's atoms, and its marks are the means around their 10% and 90% points. Its count includes its share of the bonds, so a formally empty shell has one too.", "Energies are from the Fermi level, and states are counted down to −17 eV. A shell may have gaps between its marks, so its centre is a mean and needn't be a level. Weight in a distant band can pull a mark far out, and the centre too.", "Densities of states are of both spins, and are converged to about 5%, except beside narrow peaks and in dips. Those at the Fermi level are averaged over about 0.1 eV, so beside a steep edge they take in its tail.", "The rest of the states lies in shells that aren't named, such as most elements' outer s, or in no orbital, as between the atoms. Most metals' empty p shells aren't projected on, so their neighbours' counts and shares take in part of that weight.", "These states are calculated without spin–orbit coupling, which would split Sb 5p."], "caution": "The crystal's structure or ground state is in some doubt; see the notes after the results.", "structure": {"cell": {"a": 3.035, "c": 12.778}, "sites": [["V", "2g", 0, 0, 0.3293], ["V", "2h", "1/3", "2/3", 0.1654], ["Al", "1a", 0, 0, 0], ["C", "2i", "2/3", "1/3", 0.2472], ["Sb", "1d", "1/3", "2/3", 0.5]], "relaxed_in": "r²SCAN", "starting_structure": "a calculated one from the Open Quantum Materials Database"}, "values": {"filled_shells": {"V 3d": {"electrons_per_atom": 3.9, "centre_eV": -2.53, "lower_mark_eV": -6.3, "upper_mark_eV": -0.4}, "Al 3p": {"electrons_per_atom": 2.3, "centre_eV": -3.14, "lower_mark_eV": -7.0, "upper_mark_eV": -1.3}, "C 2p": {"electrons_per_atom": 3.3, "centre_eV": -4.5, "lower_mark_eV": -6.0, "upper_mark_eV": -3.4}, "Sb 5s": {"electrons_per_atom": 1.6, "centre_eV": -10.42, "lower_mark_eV": -13.8, "upper_mark_eV": -4.6}, "Sb 5p": {"electrons_per_atom": 3.4, "centre_eV": null, "lower_mark_eV": null, "upper_mark_eV": -1.5}}, "states_at_the_fermi_level_per_eV_per_atom": 0.58, "mean_states_per_eV_per_atom_in_ranges_from_the_fermi_level": {"−1.5 to 0 eV": 0.52, "−0.3 to 0 eV": 0.61, "0 to 0.3 eV": 0.58, "0 to 1.5 eV": 0.89}, "shares_at_the_fermi_level_percent": {"V 3d": 84, "Sb 5p": 6, "C 2p": 3, "Al 3p": 3, "Sb 5s": 1, "the rest": 4}, "states_at_the_fermi_level_per_eV_per_atom_of_its_element": {"V 3d": 0.97, "Al 3p": 0.13, "C 2p": 0.068, "Sb 5s": 0.055, "Sb 5p": 0.27}}, "ground_state": {"method": "r²SCAN", "program": "our DFT code", "energy_above_hull_meV_per_atom": 129, "magnetic_order": "antiferromagnetic", "kind_of_order_is_decided_in_this_method": false}, "notes_on_the_results": {"notes": ["Part of Sb 5p lies far down, among the s bands, which pull its lower mark down to −9.7 eV, and can pull its centre too, which comes out at −4.76 eV, so neither is given as a value.", "Within 1.5 eV of the Fermi level the density of states, per eV and atom and averaged over about 0.1 eV, is highest (1.32) at the upper end of that range. Within 1.5 eV of the Fermi level it is lowest (0.33) at −1.35 eV.", "The remaining notes are on the crystal's structure and ground state.", "The magnetic order is undecided, since the lowest states are too close to rank with confidence. DFT often gives a metal weak moments that the real one lacks, so this one's may not be real."]}, "run_times": {"this_property": ["Our DFT code, r²SCAN single point with density of states (16 atoms, 252 k-points, 1,716-point k-mesh for the density of states, spin-polarised): 94 s on 16 vCPUs (AMD EPYC)."]}}